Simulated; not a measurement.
{"material": "amorphous Sc₀.₇Hf₀.₃O₁.₄₁N₀.₁₆ on GaN", "family": "amorphous insulators on GaN and silicon carbide", "design": {"channel": "GaN", "host": "Sc", "guest": "Hf", "share": 0.3, "nitrogen": 0.1}, "what": "one periodic stack of amorphous Sc₀.₇Hf₀.₃O₁.₄₁N₀.₁₆ and GaN(0001), with two interfaces", "formula": "Ga120Hf13Sc30H18N128O68", "method": "Quenched from the melt with the learned potential PET-MAD, and partly relaxed in r²SCAN with the channel's inner planes held. The barriers use this stack's line-up, HSE06 edges for the channel, and dielectric-dependent PBE0 edges for the vibrating glass. The channel is two mirrored halves, whose backs are capped with hydrogen and face each other across a gap.", "check_against_measurements": {"summary": "Barriers for holes were compared with 18 photoemission values from three groups, mostly of simple oxides on GaN. A change of insulator within one group's values was 0.63 eV off, against 1.03 eV for predicting no change, but among the metal oxides alone it was hardly better than predicting no change. Barriers for electrons failed the same check (1.6 eV off, no better than no change), and oxynitrides, the interface's own dipole and the other properties are unchecked.", "properties": {"barrier for holes": {"bar": "missed, with an error in a change of 0.63 eV, where 0.5 was allowed and predicting no change gives 1.03", "least_change_taken_as_resolved": "0.65 eV"}}, "failed": {"barrier for electrons": "an error in a change of 1.63 eV, against a bar of 0.50 and 1.60 for predicting no change"}}, "known_limit": "Against 12 measured cases on GaN and SiC, ten of this method's conduction edges were within about 0.8 eV, as often high as low. MgO's was about 3 eV too low, and that of an oxide of Al and Ti 1.5 eV too high. So a change in the barrier for electrons between insulators was no better than predicting none.", "caveats": ["By our own rule, a cell is partly crystallised if its cations' strongest Bragg peak is over half a perfect crystal's. Glassy ones have 0.15 to 0.4 of it, and some lie between.", "The hybrid's gaps of these glasses can miss those of real films by about 2 eV either way. Silica's is 9.9 eV against a measured 8.9 (Afanas'ev and Stesmans, 2000), and MgO's barriers on GaN are 2.3 eV for holes and 0.1 for electrons, against a measured 1.2 and 2.8 (Supardan and colleagues, 2019)."], "quench_ps": 13.8, "partly_crystallised": false, "strongest_bragg_peak_of_the_cations": 0.43, "barriers_ev": {"electrons": 1.433, "holes": 0.334}, "r2scan_gap_at_one_k_point_ev": 1.681, "largest_force_left_ev_angstrom": 0.078, "structure_from_learned_potential": {"lattice_angstrom": [[9.567, 5.524, 0.0], [-9.567, 5.524, 0.0], [0.0, 0.0, 44.901]], "sites_fractional": [["Ga", 0.0039, 0.4973, 0.6231], ["Ga", 0.1695, 0.8324, 0.6233], ["Ga", 0.005, 0.0038, 0.6252], ["Ga", 0.1724, 0.3316, 0.6257], ["Ga", 0.3399, 0.6675, 0.6261], ["Ga", 0.3363, 0.1668, 0.6248], ["Ga", 0.5046, 0.5011, 0.628], ["Ga", 0.6684, 0.8315, 0.623], ["Ga", 0.5057, 0.0006, 0.6225], ["Ga", 0.671, 0.3363, 0.623], ["Ga", 0.8366, 0.6697, 0.6249], ["Ga", 0.8345, 0.167, 0.6259], ["N", 0.1722, 0.6668, 0.6106], ["N", 0.3372, 0.0001, 0.6104], ["N", 0.1709, 0.1669, 0.6104], ["N", 0.3363, 0.4998, 0.6117], ["N", 0.5019, 0.8326, 0.6099], ["N", 0.5013, 0.3331, 0.6108], ["N", 0.6685, 0.6653, 0.61], ["N", 0.8366, 0.002, 0.6111], ["N", 0.6707, 0.1681, 0.61], ["N", 0.8398, 0.5041, 0.6102], ["N", 0.0045, 0.8363, 0.6109], ["N", 0.0038, 0.3291, 0.6107], ["Ga", 0.168, 0.6667, 0.567], ["Ga", 0.3338, 0.0005, 0.5668], ["Ga", 0.1672, 0.1669, 0.5671], ["Ga", 0.334, 0.4999, 0.5679], ["Ga", 0.4997, 0.8325, 0.5666], ["Ga", 0.4997, 0.3338, 0.5674], ["Ga", 0.6662, 0.6656, 0.5671], ["Ga", 0.834, 0.0007, 0.5673], ["Ga", 0.6678, 0.1671, 0.5666], ["Ga", 0.8344, 0.5011, 0.5668], ["Ga", 0.0001, 0.8337, 0.5671], ["Ga", 0.0006, 0.3321, 0.5672], ["N", 0.0, 0.5, 0.5528], ["N", 0.1667, 0.8333, 0.5528], ["N", 0.0, 0.0, 0.5528], ["N", 0.1667, 0.3333, 0.5528], ["N", 0.3333, 0.6667, 0.5528], ["N", 0.3333, 0.1667, 0.5528], ["N", 0.5, 0.5, 0.5528], ["N", 0.6667, 0.8333, 0.5528], ["N", 0.5, 0.0, 0.5528], ["N", 0.6667, 0.3333, 0.5528], ["N", 0.8333, 0.6667, 0.5528], ["N", 0.8333, 0.1667, 0.5528], ["Ga", 0.0, 0.5, 0.5092], ["Ga", 0.1667, 0.8333, 0.5092], ["Ga", 0.0, 0.0, 0.5092], ["Ga", 0.1667, 0.3333, 0.5092], ["Ga", 0.3333, 0.6667, 0.5092], ["Ga", 0.3333, 0.1667, 0.5092], ["Ga", 0.5, 0.5, 0.5092], ["Ga", 0.6667, 0.8333, 0.5092], ["Ga", 0.5, 0.0, 0.5092], ["Ga", 0.6667, 0.3333, 0.5092], ["Ga", 0.8333, 0.6667, 0.5092], ["Ga", 0.8333, 0.1667, 0.5092], ["N", 0.1667, 0.6667, 0.4949], ["N", 0.3333, 1.0, 0.4949], ["N", 0.1667, 0.1667, 0.4949], ["N", 0.3333, 0.5, 0.4949], ["N", 0.5, 0.8333, 0.4949], ["N", 0.5, 0.3333, 0.4949], ["N", 0.6667, 0.6667, 0.4949], ["N", 0.8333, 1.0, 0.4949], ["N", 0.6667, 0.1667, 0.4949], ["N", 0.8333, 0.5, 0.4949], ["N", 0.0, 0.8333, 0.4949], ["N", 1.0, 0.3333, 0.4949], ["Ga", 0.1667, 0.6667, 0.4514], ["Ga", 0.3333, 1.0, 0.4514], ["Ga", 0.1667, 0.1667, 0.4514], ["Ga", 0.3333, 0.5, 0.4514], ["Ga", 0.5, 0.8333, 0.4514], ["Ga", 0.5, 0.3333, 0.4514], ["Ga", 0.6667, 0.6667, 0.4514], ["Ga", 0.8333, 1.0, 0.4514], ["Ga", 0.6667, 0.1667, 0.4514], ["Ga", 0.8333, 0.5, 0.4514], ["Ga", 0.0, 0.8333, 0.4514], ["Ga", 1.0, 0.3333, 0.4514], ["N", 0.0, 0.5, 0.4371], ["N", 0.1667, 0.8333, 0.4371], ["N", 0.0, 0.0, 0.4371], ["N", 0.1667, 0.3333, 0.4371], ["N", 0.3333, 0.6667, 0.4371], ["N", 0.3333, 0.1667, 0.4371], ["N", 0.5, 0.5, 0.4371], ["N", 0.6667, 0.8333, 0.4371], ["N", 0.5, 0.0, 0.4371], ["N", 0.6667, 0.3333, 0.4371], ["N", 0.8333, 0.6667, 0.4371], ["N", 0.8333, 0.1667, 0.4371], ["Ga", 0.0, 0.5, 0.3935], ["Ga", 0.1667, 0.8333, 0.3935], ["Ga", 0.0, 0.0, 0.3935], ["Ga", 0.1667, 0.3333, 0.3935], ["Ga", 0.3333, 0.6667, 0.3935], ["Ga", 0.3333, 0.1667, 0.3935], ["Ga", 0.5, 0.5, 0.3935], ["Ga", 0.6667, 0.8333, 0.3935], ["Ga", 0.5, 0.0, 0.3935], ["Ga", 0.6667, 0.3333, 0.3935], ["Ga", 0.8333, 0.6667, 0.3935], ["Ga", 0.8333, 0.1667, 0.3935], ["N", 0.1667, 0.6667, 0.3793], ["N", 0.3333, 1.0, 0.3793], ["N", 0.1667, 0.1667, 0.3793], ["N", 0.3333, 0.5, 0.3793], ["N", 0.5, 0.8333, 0.3793], ["N", 0.5, 0.3333, 0.3793], ["N", 0.6667, 0.6667, 0.3793], ["N", 0.8333, 1.0, 0.3793], ["N", 0.6667, 0.1667, 0.3793], ["N", 0.8333, 0.5, 0.3793], ["N", 0.0, 0.8333, 0.3793], ["N", 1.0, 0.3333, 0.3793], ["H", 0.3333, 1.0, 0.3565], ["H", 0.1667, 0.1667, 0.3565], ["H", 0.3333, 0.5, 0.3565], ["H", 0.5, 0.8333, 0.3565], ["H", 0.6667, 0.6667, 0.3565], ["H", 0.6667, 0.1667, 0.3565], ["H", 0.8333, 0.5, 0.3565], ["H", 0.0, 0.8333, 0.3565], ["H", 1.0, 0.3333, 0.3565], ["Ga", 0.9963, 0.4949, 0.9999], ["Ga", 0.1604, 0.8269, 0.9998], ["Ga", 0.9955, 0.9962, 0.9988], ["Ga", 0.1603, 0.3266, 0.9988], ["Ga", 0.3261, 0.6589, 0.0016], ["Ga", 0.3275, 0.1628, 0.9983], ["Ga", 0.4938, 0.4932, 0.0006], ["Ga", 0.6644, 0.8303, 0.001], ["Ga", 0.4968, 0.9965, 0.0077], ["Ga", 0.6627, 0.332, 0.9992], ["Ga", 0.8296, 0.6623, 0.0008], ["Ga", 0.8317, 0.1623, 0.9989], ["N", 0.1609, 0.6625, 0.0148], ["N", 0.3282, 0.9956, 0.0134], ["N", 0.1629, 0.1611, 0.0142], ["N", 0.3274, 0.494, 0.0152], ["N", 0.4954, 0.8282, 0.0144], ["N", 0.495, 0.3256, 0.0144], ["N", 0.6631, 0.6628, 0.0147], ["N", 0.8298, 0.9974, 0.0146], ["N", 0.6648, 0.1649, 0.0133], ["N", 0.8301, 0.4957, 0.0141], ["N", 0.9965, 0.8298, 0.0142], ["N", 0.9945, 0.329, 0.0142], ["Ga", 0.1654, 0.666, 0.058], ["Ga", 0.3307, 0.0, 0.0583], ["Ga", 0.1662, 0.1663, 0.0574], ["Ga", 0.3323, 0.4984, 0.058], ["Ga", 0.4997, 0.8309, 0.0589], ["Ga", 0.4993, 0.3322, 0.0576], ["Ga", 0.6664, 0.6658, 0.058], ["Ga", 0.8338, 0.0002, 0.0577], ["Ga", 0.6691, 0.1688, 0.0583], ["Ga", 0.8335, 0.4998, 0.0577], ["Ga", 0.9993, 0.8333, 0.0577], ["Ga", 0.0002, 0.3331, 0.0576], ["N", 0.0, 0.5, 0.0721], ["N", 0.1667, 0.8333, 0.0721], ["N", 0.0, 0.0, 0.0721], ["N", 0.1667, 0.3333, 0.0721], ["N", 0.3333, 0.6667, 0.0721], ["N", 0.3333, 0.1667, 0.0721], ["N", 0.5, 0.5, 0.0721], ["N", 0.6667, 0.8333, 0.0721], ["N", 0.5, 0.0, 0.0721], ["N", 0.6667, 0.3333, 0.0721], ["N", 0.8333, 0.6667, 0.0721], ["N", 0.8333, 0.1667, 0.0721], ["Ga", 0.0, 0.5, 0.1157], ["Ga", 0.1667, 0.8333, 0.1157], ["Ga", 0.0, 0.0, 0.1157], ["Ga", 0.1667, 0.3333, 0.1157], ["Ga", 0.3333, 0.6667, 0.1157], ["Ga", 0.3333, 0.1667, 0.1157], ["Ga", 0.5, 0.5, 0.1157], ["Ga", 0.6667, 0.8333, 0.1157], ["Ga", 0.5, 0.0, 0.1157], ["Ga", 0.6667, 0.3333, 0.1157], ["Ga", 0.8333, 0.6667, 0.1157], ["Ga", 0.8333, 0.1667, 0.1157], ["N", 0.1667, 0.6667, 0.1299], ["N", 0.3333, 1.0, 0.1299], ["N", 0.1667, 0.1667, 0.1299], ["N", 0.3333, 0.5, 0.1299], ["N", 0.5, 0.8333, 0.1299], ["N", 0.5, 0.3333, 0.1299], ["N", 0.6667, 0.6667, 0.1299], ["N", 0.8333, 1.0, 0.1299], ["N", 0.6667, 0.1667, 0.1299], ["N", 0.8333, 0.5, 0.1299], ["N", 0.0, 0.8333, 0.1299], ["N", 1.0, 0.3333, 0.1299], ["Ga", 0.1667, 0.6667, 0.1735], ["Ga", 0.3333, 1.0, 0.1735], ["Ga", 0.1667, 0.1667, 0.1735], ["Ga", 0.3333, 0.5, 0.1735], ["Ga", 0.5, 0.8333, 0.1735], ["Ga", 0.5, 0.3333, 0.1735], ["Ga", 0.6667, 0.6667, 0.1735], ["Ga", 0.8333, 1.0, 0.1735], ["Ga", 0.6667, 0.1667, 0.1735], ["Ga", 0.8333, 0.5, 0.1735], ["Ga", 0.0, 0.8333, 0.1735], ["Ga", 1.0, 0.3333, 0.1735], ["N", 0.0, 0.5, 0.1878], ["N", 0.1667, 0.8333, 0.1878], ["N", 0.0, 0.0, 0.1878], ["N", 0.1667, 0.3333, 0.1878], ["N", 0.3333, 0.6667, 0.1878], ["N", 0.3333, 0.1667, 0.1878], ["N", 0.5, 0.5, 0.1878], ["N", 0.6667, 0.8333, 0.1878], ["N", 0.5, 0.0, 0.1878], ["N", 0.6667, 0.3333, 0.1878], ["N", 0.8333, 0.6667, 0.1878], ["N", 0.8333, 0.1667, 0.1878], ["Ga", 0.0, 0.5, 0.2314], ["Ga", 0.1667, 0.8333, 0.2314], ["Ga", 0.0, 0.0, 0.2314], ["Ga", 0.1667, 0.3333, 0.2314], ["Ga", 0.3333, 0.6667, 0.2314], ["Ga", 0.3333, 0.1667, 0.2314], ["Ga", 0.5, 0.5, 0.2314], ["Ga", 0.6667, 0.8333, 0.2314], ["Ga", 0.5, 0.0, 0.2314], ["Ga", 0.6667, 0.3333, 0.2314], ["Ga", 0.8333, 0.6667, 0.2314], ["Ga", 0.8333, 0.1667, 0.2314], ["N", 0.1667, 0.6667, 0.2456], ["N", 0.3333, 1.0, 0.2456], ["N", 0.1667, 0.1667, 0.2456], ["N", 0.3333, 0.5, 0.2456], ["N", 0.5, 0.8333, 0.2456], ["N", 0.5, 0.3333, 0.2456], ["N", 0.6667, 0.6667, 0.2456], ["N", 0.8333, 1.0, 0.2456], ["N", 0.6667, 0.1667, 0.2456], ["N", 0.8333, 0.5, 0.2456], ["N", 0.0, 0.8333, 0.2456], ["N", 1.0, 0.3333, 0.2456], ["H", 0.3333, 1.0, 0.2683], ["H", 0.1667, 0.1667, 0.2683], ["H", 0.3333, 0.5, 0.2683], ["H", 0.5, 0.8333, 0.2683], ["H", 0.6667, 0.6667, 0.2683], ["H", 0.6667, 0.1667, 0.2683], ["H", 0.8333, 0.5, 0.2683], ["H", 0.0, 0.8333, 0.2683], ["H", 1.0, 0.3333, 0.2683], ["Sc", 0.5647, 0.3307, 0.8673], ["Hf", 0.1684, 0.662, 0.9328], ["O", 0.0336, 0.1874, 0.7221], ["O", 0.6161, 0.0896, 0.8132], ["N", 0.5085, 0.5002, 0.6693], ["O", 0.2801, 0.9267, 0.8637], ["Sc", 0.9825, 0.131, 0.8621], ["O", 0.4857, 0.1881, 0.9005], ["O", 0.9749, 0.1463, 0.9072], ["O", 0.4512, 0.8609, 0.8409], ["O", 0.5707, 0.0497, 0.7181], ["O", 0.969, 0.3002, 0.847], ["Sc", 0.2988, 0.7223, 0.8649], ["Sc", 0.6115, 0.8915, 0.8167], ["Sc", 0.3107, 0.4404, 0.875], ["N", 0.3105, 0.5604, 0.8401], ["O", 0.4961, 0.4675, 0.856], ["O", 0.8679, 0.3691, 0.9048], ["Hf", 0.703, 0.2336, 0.6952], ["Hf", 0.5935, 0.0658, 0.7649], ["O", 0.9902, 0.4906, 0.9575], ["Sc", 0.3331, 0.7031, 0.7561], ["N", 0.6657, 0.4969, 0.9043], ["Sc", 0.816, 0.5352, 0.8122], ["O", 0.3964, 0.8993, 0.7739], ["O", 0.2676, 0.0502, 0.7201], ["Sc", 0.8258, 0.986, 0.9361], ["Sc", 0.6178, 0.361, 0.7623], ["Hf", 0.1521, 0.6465, 0.6911], ["O", 0.3249, 0.8163, 0.7136], ["Sc", 0.8596, 0.8598, 0.8195], ["O", 0.8883, 0.7081, 0.8386], ["Hf", 0.4798, 0.5553, 0.815], ["O", 0.4711, 0.6901, 0.7244], ["O", 0.0955, 0.6502, 0.8562], ["O", 0.1834, 0.2643, 0.851], ["O", 0.1836, 0.5073, 0.9065], ["O", 0.1148, 0.7968, 0.763], ["O", 0.6102, 0.4854, 0.7966], ["Sc", 0.0142, 0.3214, 0.6904], ["N", 0.1478, 0.3175, 0.9572], ["N", 0.7129, 0.9744, 0.773], ["O", 0.7977, 0.8076, 0.9072], ["O", 0.4977, 0.6295, 0.9027], ["Hf", 0.3427, 0.9831, 0.6877], ["O", 0.3097, 0.1289, 0.666], ["O", 0.4155, 0.2025, 0.8372], ["O", 0.7454, 0.2737, 0.7714], ["N", 0.9863, 0.986, 0.957], ["O", 0.2964, 0.3659, 0.7974], ["Sc", 0.1553, 0.1563, 0.9337], ["Hf", 0.9339, 0.7315, 0.7429], ["O", 0.8294, 0.1545, 0.9575], ["Sc", 0.4869, 0.3233, 0.9342], ["O", 0.9989, 0.6239, 0.7171], ["O", 0.3199, 0.809, 0.9086], ["Hf", 0.654, 0.6553, 0.8769], ["Sc", 0.6528, 0.7661, 0.7515], ["Sc", 0.3216, 0.4867, 0.9393], ["O", 0.0457, 0.9968, 0.8415], ["O", 0.6871, 0.3522, 0.6636], ["Sc", 0.4137, 0.0158, 0.8277], ["Sc", 0.9517, 0.4414, 0.7589], ["O", 0.7367, 0.6696, 0.7224], ["Sc", 0.3258, 0.9957, 0.9051], ["O", 0.83, 0.6847, 0.6657], ["Sc", 0.1424, 0.4312, 0.8146], ["O", 0.1789, 0.3133, 0.6683], ["Hf", 0.2595, 0.9936, 0.7645], ["Hf", 0.1637, 0.138, 0.6976], ["O", 0.8212, 0.0271, 0.8324], ["Sc", 0.9151, 0.0367, 0.7536], ["Sc", 0.8364, 0.8498, 0.6884], ["O", 0.6641, 0.8305, 0.9598], ["O", 0.3239, 0.1537, 0.9565], ["Sc", 0.072, 0.8257, 0.8631], ["O", 0.5129, 0.0039, 0.665], ["O", 0.8232, 0.6536, 0.9584], ["O", 0.9936, 0.6624, 0.9107], ["O", 0.6669, 0.8424, 0.664], ["O", 0.1749, 0.4993, 0.713], ["O", 0.2367, 0.9832, 0.8089], ["Sc", 0.3551, 0.4937, 0.6931], ["O", 0.4895, 0.6957, 0.7833], ["O", 0.9534, 0.45, 0.8067], ["Sc", 0.1884, 0.3179, 0.7568], ["O", 0.1486, 0.8096, 0.9584], ["O", 0.1795, 0.5161, 0.7713], ["O", 0.6646, 0.3436, 0.958], ["O", 0.8746, 0.3235, 0.7194], ["N", 0.6512, 0.7364, 0.8351], ["O", 0.3198, 0.328, 0.9112], ["Sc", 0.6749, 0.512, 0.6884], ["Sc", 0.9402, 0.4514, 0.8642], ["N", 0.4897, 0.4884, 0.9594], ["O", 0.83, 0.1906, 0.6673], ["O", 0.0066, 0.0141, 0.6667], ["O", 0.8397, 0.5435, 0.7666], ["O", 0.4644, 0.1634, 0.7697], ["O", 0.1559, 0.1136, 0.7733], ["O", 0.0332, 0.4899, 0.6633], ["O", 0.3047, 0.3273, 0.7215], ["O", 0.1296, 0.9654, 0.9046], ["O", 0.1868, 0.826, 0.6655], ["Hf", 0.8136, 0.4866, 0.9297], ["O", 0.9936, 0.2397, 0.7809], ["Sc", 0.646, 0.6578, 0.9402], ["Sc", 0.9833, 0.3134, 0.9333], ["Sc", 0.833, 0.2112, 0.8093], ["O", 0.7285, 0.9112, 0.7176], ["O", 0.3026, 0.6447, 0.9609], ["O", 0.7505, 0.3996, 0.8471], ["Sc", 0.9909, 0.8253, 0.9345], ["Hf", 0.2325, 0.1637, 0.8188], ["O", 0.3573, 0.6796, 0.6682], ["Hf", 0.5415, 0.8543, 0.6945], ["O", 0.8532, 0.8255, 0.7747], ["O", 0.6333, 0.3497, 0.7187], ["O", 0.9894, 0.927, 0.7222]]}, "structure_after_r2scan": {"lattice_angstrom": [[9.567, 5.524, 0.0], [-9.567, 5.524, 0.0], [0.0, 0.0, 44.901]], "sites_fractional": [["Ga", 0.0035, 0.5004, 0.6235], ["Ga", 0.1694, 0.8351, 0.6241], ["Ga", 0.0045, 0.0067, 0.6251], ["Ga", 0.172, 0.3337, 0.6258], ["Ga", 0.3388, 0.6695, 0.6261], ["Ga", 0.335, 0.1683, 0.6253], ["Ga", 0.504, 0.5035, 0.6278], ["Ga", 0.6675, 0.8332, 0.6228], ["Ga", 0.5044, 0.0022, 0.6226], ["Ga", 0.6703, 0.3392, 0.6232], ["Ga", 0.8363, 0.6724, 0.625], ["Ga", 0.8333, 0.1698, 0.6262], ["N", 0.1717, 0.6695, 0.6107], ["N", 0.3363, 0.0021, 0.6105], ["N", 0.1709, 0.1694, 0.6104], ["N", 0.3356, 0.502, 0.6116], ["N", 0.5012, 0.8345, 0.6098], ["N", 0.5002, 0.3345, 0.611], ["N", 0.6686, 0.6677, 0.6098], ["N", 0.8358, 0.0045, 0.6111], ["N", 0.6697, 0.1706, 0.6102], ["N", 0.8394, 0.5064, 0.6103], ["N", 0.0047, 0.839, 0.6111], ["N", 0.0033, 0.3319, 0.611], ["Ga", 0.168, 0.6672, 0.5672], ["Ga", 0.3335, 0.0007, 0.567], ["Ga", 0.1673, 0.1673, 0.5672], ["Ga", 0.3339, 0.5002, 0.568], ["Ga", 0.4995, 0.8327, 0.5667], ["Ga", 0.4994, 0.3338, 0.5675], ["Ga", 0.6663, 0.6658, 0.5671], ["Ga", 0.834, 0.0012, 0.5674], ["Ga", 0.6677, 0.1675, 0.5669], ["Ga", 0.8344, 0.5015, 0.567], ["Ga", 0.0003, 0.834, 0.5673], ["Ga", 0.0007, 0.3325, 0.5675], ["N", 0.0, 0.5, 0.5528], ["N", 0.1667, 0.8333, 0.5528], ["N", 0.0, 0.0, 0.5528], ["N", 0.1667, 0.3333, 0.5528], ["N", 0.3333, 0.6667, 0.5528], ["N", 0.3333, 0.1667, 0.5528], ["N", 0.5, 0.5, 0.5528], ["N", 0.6667, 0.8333, 0.5528], ["N", 0.5, 0.0, 0.5528], ["N", 0.6667, 0.3333, 0.5528], ["N", 0.8333, 0.6667, 0.5528], ["N", 0.8333, 0.1667, 0.5528], ["Ga", 0.0, 0.5, 0.5092], ["Ga", 0.1667, 0.8333, 0.5092], ["Ga", 0.0, 0.0, 0.5092], ["Ga", 0.1667, 0.3333, 0.5092], ["Ga", 0.3333, 0.6667, 0.5092], ["Ga", 0.3333, 0.1667, 0.5092], ["Ga", 0.5, 0.5, 0.5092], ["Ga", 0.6667, 0.8333, 0.5092], ["Ga", 0.5, 0.0, 0.5092], ["Ga", 0.6667, 0.3333, 0.5092], ["Ga", 0.8333, 0.6667, 0.5092], ["Ga", 0.8333, 0.1667, 0.5092], ["N", 0.1667, 0.6667, 0.4949], ["N", 0.3333, 1.0, 0.4949], ["N", 0.1667, 0.1667, 0.4949], ["N", 0.3333, 0.5, 0.4949], ["N", 0.5, 0.8333, 0.4949], ["N", 0.5, 0.3333, 0.4949], ["N", 0.6667, 0.6667, 0.4949], ["N", 0.8333, 1.0, 0.4949], ["N", 0.6667, 0.1667, 0.4949], ["N", 0.8333, 0.5, 0.4949], ["N", 0.0, 0.8333, 0.4949], ["N", 1.0, 0.3333, 0.4949], ["Ga", 0.1667, 0.6667, 0.4514], ["Ga", 0.3333, 1.0, 0.4514], ["Ga", 0.1667, 0.1667, 0.4514], ["Ga", 0.3333, 0.5, 0.4514], ["Ga", 0.5, 0.8333, 0.4514], ["Ga", 0.5, 0.3333, 0.4514], ["Ga", 0.6667, 0.6667, 0.4514], ["Ga", 0.8333, 1.0, 0.4514], ["Ga", 0.6667, 0.1667, 0.4514], ["Ga", 0.8333, 0.5, 0.4514], ["Ga", 0.0, 0.8333, 0.4514], ["Ga", 1.0, 0.3333, 0.4514], ["N", 0.0, 0.5, 0.4371], ["N", 0.1667, 0.8333, 0.4371], ["N", 0.0, 0.0, 0.4371], ["N", 0.1667, 0.3333, 0.4371], ["N", 0.3333, 0.6667, 0.4371], ["N", 0.3333, 0.1667, 0.4371], ["N", 0.5, 0.5, 0.4371], ["N", 0.6667, 0.8333, 0.4371], ["N", 0.5, 0.0, 0.4371], ["N", 0.6667, 0.3333, 0.4371], ["N", 0.8333, 0.6667, 0.4371], ["N", 0.8333, 0.1667, 0.4371], ["Ga", 0.0, 0.5, 0.3935], ["Ga", 0.1667, 0.8333, 0.3935], ["Ga", 0.0, 0.0, 0.3935], ["Ga", 0.1667, 0.3333, 0.3935], ["Ga", 0.3333, 0.6667, 0.3935], ["Ga", 0.3333, 0.1667, 0.3935], ["Ga", 0.5, 0.5, 0.3935], ["Ga", 0.6667, 0.8333, 0.3935], ["Ga", 0.5, 0.0, 0.3935], ["Ga", 0.6667, 0.3333, 0.3935], ["Ga", 0.8333, 0.6667, 0.3935], ["Ga", 0.8333, 0.1667, 0.3935], ["N", 0.1667, 0.6667, 0.3793], ["N", 0.3333, 1.0, 0.3793], ["N", 0.1667, 0.1667, 0.3793], ["N", 0.3333, 0.5, 0.3793], ["N", 0.5, 0.8333, 0.3793], ["N", 0.5, 0.3333, 0.3793], ["N", 0.6667, 0.6667, 0.3793], ["N", 0.8333, 1.0, 0.3793], ["N", 0.6667, 0.1667, 0.3793], ["N", 0.8333, 0.5, 0.3793], ["N", 0.0, 0.8333, 0.3793], ["N", 1.0, 0.3333, 0.3793], ["H", 0.3333, 1.0, 0.3565], ["H", 0.1667, 0.1667, 0.3565], ["H", 0.3333, 0.5, 0.3565], ["H", 0.5, 0.8333, 0.3565], ["H", 0.6667, 0.6667, 0.3565], ["H", 0.6667, 0.1667, 0.3565], ["H", 0.8333, 0.5, 0.3565], ["H", 0.0, 0.8333, 0.3565], ["H", 1.0, 0.3333, 0.3565], ["Ga", 0.9975, 0.4966, 0.9999], ["Ga", 0.1609, 0.8289, 0.9991], ["Ga", 0.9974, 0.998, 0.9979], ["Ga", 0.1613, 0.3283, 0.9984], ["Ga", 0.327, 0.6611, 0.0015], ["Ga", 0.3293, 0.165, 0.9977], ["Ga", 0.4952, 0.4961, 0.0006], ["Ga", 0.6666, 0.8335, 0.0009], ["Ga", 0.4979, 0.9983, 0.0072], ["Ga", 0.6635, 0.3341, 0.9993], ["Ga", 0.8321, 0.6653, 0.0005], ["Ga", 0.8331, 0.1646, 0.9988], ["N", 0.1619, 0.6649, 0.0147], ["N", 0.3293, 0.9973, 0.0132], ["N", 0.1648, 0.1631, 0.0138], ["N", 0.3282, 0.4962, 0.0151], ["N", 0.4967, 0.8303, 0.0145], ["N", 0.4958, 0.3276, 0.0143], ["N", 0.6655, 0.6656, 0.0146], ["N", 0.8322, 0.0001, 0.0145], ["N", 0.6659, 0.1667, 0.0134], ["N", 0.8312, 0.4979, 0.0141], ["N", 0.9981, 0.832, 0.0141], ["N", 0.9958, 0.3308, 0.0143], ["Ga", 0.1653, 0.6663, 0.0578], ["Ga", 0.3305, 0.0001, 0.058], ["Ga", 0.1662, 0.1664, 0.057], ["Ga", 0.3321, 0.4984, 0.0578], ["Ga", 0.4998, 0.8312, 0.0587], ["Ga", 0.499, 0.3323, 0.0574], ["Ga", 0.6667, 0.6662, 0.0578], ["Ga", 0.8344, 0.0007, 0.0575], ["Ga", 0.6692, 0.169, 0.058], ["Ga", 0.8336, 0.5002, 0.0575], ["Ga", 0.9994, 0.8337, 0.0574], ["Ga", 0.0003, 0.3333, 0.0574], ["N", 0.0, 0.5, 0.0721], ["N", 0.1667, 0.8333, 0.0721], ["N", 0.0, 0.0, 0.0721], ["N", 0.1667, 0.3333, 0.0721], ["N", 0.3333, 0.6667, 0.0721], ["N", 0.3333, 0.1667, 0.0721], ["N", 0.5, 0.5, 0.0721], ["N", 0.6667, 0.8333, 0.0721], ["N", 0.5, 0.0, 0.0721], ["N", 0.6667, 0.3333, 0.0721], ["N", 0.8333, 0.6667, 0.0721], ["N", 0.8333, 0.1667, 0.0721], ["Ga", 0.0, 0.5, 0.1157], ["Ga", 0.1667, 0.8333, 0.1157], ["Ga", 0.0, 0.0, 0.1157], ["Ga", 0.1667, 0.3333, 0.1157], ["Ga", 0.3333, 0.6667, 0.1157], ["Ga", 0.3333, 0.1667, 0.1157], ["Ga", 0.5, 0.5, 0.1157], ["Ga", 0.6667, 0.8333, 0.1157], ["Ga", 0.5, 0.0, 0.1157], ["Ga", 0.6667, 0.3333, 0.1157], ["Ga", 0.8333, 0.6667, 0.1157], ["Ga", 0.8333, 0.1667, 0.1157], ["N", 0.1667, 0.6667, 0.1299], ["N", 0.3333, 1.0, 0.1299], ["N", 0.1667, 0.1667, 0.1299], ["N", 0.3333, 0.5, 0.1299], ["N", 0.5, 0.8333, 0.1299], ["N", 0.5, 0.3333, 0.1299], ["N", 0.6667, 0.6667, 0.1299], ["N", 0.8333, 1.0, 0.1299], ["N", 0.6667, 0.1667, 0.1299], ["N", 0.8333, 0.5, 0.1299], ["N", 0.0, 0.8333, 0.1299], ["N", 1.0, 0.3333, 0.1299], ["Ga", 0.1667, 0.6667, 0.1735], ["Ga", 0.3333, 1.0, 0.1735], ["Ga", 0.1667, 0.1667, 0.1735], ["Ga", 0.3333, 0.5, 0.1735], ["Ga", 0.5, 0.8333, 0.1735], ["Ga", 0.5, 0.3333, 0.1735], ["Ga", 0.6667, 0.6667, 0.1735], ["Ga", 0.8333, 1.0, 0.1735], ["Ga", 0.6667, 0.1667, 0.1735], ["Ga", 0.8333, 0.5, 0.1735], ["Ga", 0.0, 0.8333, 0.1735], ["Ga", 1.0, 0.3333, 0.1735], ["N", 0.0, 0.5, 0.1878], ["N", 0.1667, 0.8333, 0.1878], ["N", 0.0, 0.0, 0.1878], ["N", 0.1667, 0.3333, 0.1878], ["N", 0.3333, 0.6667, 0.1878], ["N", 0.3333, 0.1667, 0.1878], ["N", 0.5, 0.5, 0.1878], ["N", 0.6667, 0.8333, 0.1878], ["N", 0.5, 0.0, 0.1878], ["N", 0.6667, 0.3333, 0.1878], ["N", 0.8333, 0.6667, 0.1878], ["N", 0.8333, 0.1667, 0.1878], ["Ga", 0.0, 0.5, 0.2314], ["Ga", 0.1667, 0.8333, 0.2314], ["Ga", 0.0, 0.0, 0.2314], ["Ga", 0.1667, 0.3333, 0.2314], ["Ga", 0.3333, 0.6667, 0.2314], ["Ga", 0.3333, 0.1667, 0.2314], ["Ga", 0.5, 0.5, 0.2314], ["Ga", 0.6667, 0.8333, 0.2314], ["Ga", 0.5, 0.0, 0.2314], ["Ga", 0.6667, 0.3333, 0.2314], ["Ga", 0.8333, 0.6667, 0.2314], ["Ga", 0.8333, 0.1667, 0.2314], ["N", 0.1667, 0.6667, 0.2456], ["N", 0.3333, 1.0, 0.2456], ["N", 0.1667, 0.1667, 0.2456], ["N", 0.3333, 0.5, 0.2456], ["N", 0.5, 0.8333, 0.2456], ["N", 0.5, 0.3333, 0.2456], ["N", 0.6667, 0.6667, 0.2456], ["N", 0.8333, 1.0, 0.2456], ["N", 0.6667, 0.1667, 0.2456], ["N", 0.8333, 0.5, 0.2456], ["N", 0.0, 0.8333, 0.2456], ["N", 1.0, 0.3333, 0.2456], ["H", 0.3333, 1.0, 0.2683], ["H", 0.1667, 0.1667, 0.2683], ["H", 0.3333, 0.5, 0.2683], ["H", 0.5, 0.8333, 0.2683], ["H", 0.6667, 0.6667, 0.2683], ["H", 0.6667, 0.1667, 0.2683], ["H", 0.8333, 0.5, 0.2683], ["H", 0.0, 0.8333, 0.2683], ["H", 1.0, 0.3333, 0.2683], ["Sc", 0.5773, 0.3516, 0.8682], ["Hf", 0.1723, 0.669, 0.9327], ["O", 0.036, 0.1987, 0.7218], ["O", 0.6288, 0.1139, 0.8128], ["N", 0.5082, 0.5066, 0.6689], ["O", 0.3085, 0.9547, 0.8647], ["Sc", 0.9884, 0.1574, 0.8611], ["O", 0.4939, 0.2028, 0.9003], ["O", 0.9782, 0.1543, 0.9066], ["O", 0.4601, 0.8812, 0.8385], ["O", 0.5678, 0.0646, 0.7178], ["O", 0.9781, 0.3309, 0.8468], ["Sc", 0.3139, 0.7482, 0.8647], ["Sc", 0.6244, 0.9149, 0.8164], ["Sc", 0.3188, 0.4598, 0.8755], ["N", 0.3218, 0.5822, 0.8407], ["O", 0.5056, 0.4872, 0.8563], ["O", 0.8664, 0.3716, 0.9051], ["Hf", 0.7056, 0.2478, 0.6957], ["Hf", 0.5961, 0.085, 0.7646], ["O", 0.9919, 0.4933, 0.958], ["Sc", 0.3444, 0.7202, 0.7568], ["N", 0.6683, 0.5086, 0.9055], ["Sc", 0.8302, 0.5565, 0.8115], ["O", 0.3998, 0.918, 0.7735], ["O", 0.2713, 0.0571, 0.7213], ["Sc", 0.8296, 0.9916, 0.9358], ["Sc", 0.623, 0.3795, 0.7632], ["Hf", 0.157, 0.6533, 0.6916], ["O", 0.3293, 0.8226, 0.7138], ["Sc", 0.8694, 0.8839, 0.8186], ["O", 0.9182, 0.7417, 0.8318], ["Hf", 0.492, 0.5761, 0.8153], ["O", 0.4749, 0.6994, 0.7242], ["O", 0.113, 0.6782, 0.8541], ["O", 0.1899, 0.2917, 0.8495], ["O", 0.1827, 0.5125, 0.9066], ["O", 0.1117, 0.8176, 0.7661], ["O", 0.6197, 0.5061, 0.797], ["Sc", 0.0142, 0.3271, 0.69], ["N", 0.1501, 0.3218, 0.957], ["N", 0.7117, 0.9905, 0.7716], ["O", 0.8021, 0.816, 0.908], ["O", 0.4993, 0.6419, 0.9032], ["Hf", 0.3463, 0.9904, 0.6888], ["O", 0.309, 0.1317, 0.6665], ["O", 0.4252, 0.2265, 0.8372], ["O", 0.7493, 0.2934, 0.7706], ["N", 0.9907, 0.9891, 0.9563], ["O", 0.3064, 0.3895, 0.7971], ["Sc", 0.1589, 0.1608, 0.9325], ["Hf", 0.9392, 0.7506, 0.7431], ["O", 0.832, 0.1584, 0.9576], ["Sc", 0.4895, 0.3303, 0.9341], ["O", 0.0139, 0.6383, 0.7204], ["O", 0.3242, 0.8188, 0.9092], ["Hf", 0.6566, 0.6704, 0.8779], ["Sc", 0.6581, 0.7817, 0.7511], ["Sc", 0.323, 0.4921, 0.9395], ["O", 0.0563, 0.0271, 0.8406], ["O", 0.6864, 0.3617, 0.6636], ["Sc", 0.4314, 0.0441, 0.8278], ["Sc", 0.9589, 0.4674, 0.7567], ["O", 0.7429, 0.6861, 0.7218], ["Sc", 0.3334, 0.0091, 0.9067], ["O", 0.8314, 0.6919, 0.6655], ["Sc", 0.1528, 0.4554, 0.8153], ["O", 0.1789, 0.3197, 0.668], ["Hf", 0.2629, 0.011, 0.7661], ["Hf", 0.1622, 0.1407, 0.6985], ["O", 0.8309, 0.0528, 0.8313], ["Sc", 0.9128, 0.0565, 0.7539], ["Sc", 0.8372, 0.8592, 0.6881], ["O", 0.6697, 0.8373, 0.9601], ["O", 0.3286, 0.1585, 0.956], ["Sc", 0.1137, 0.8702, 0.8494], ["O", 0.5103, 0.0044, 0.6647], ["O", 0.8284, 0.6598, 0.9584], ["O", 0.9953, 0.6553, 0.9109], ["O", 0.6652, 0.8448, 0.6636], ["O", 0.1749, 0.5019, 0.7128], ["O", 0.238, 0.9924, 0.8123], ["Sc", 0.3544, 0.4987, 0.693], ["O", 0.4996, 0.7137, 0.7834], ["O", 0.9606, 0.4696, 0.8036], ["Sc", 0.1916, 0.3371, 0.7565], ["O", 0.1498, 0.815, 0.9579], ["O", 0.1887, 0.5347, 0.7708], ["O", 0.6643, 0.3465, 0.9584], ["O", 0.8783, 0.3373, 0.7189], ["N", 0.6649, 0.7582, 0.8359], ["O", 0.3234, 0.3377, 0.9108], ["Sc", 0.6753, 0.5219, 0.6886], ["Sc", 0.9556, 0.4831, 0.8677], ["N", 0.4917, 0.4951, 0.9595], ["O", 0.8279, 0.1983, 0.6673], ["O", 0.0062, 0.0223, 0.6662], ["O", 0.8401, 0.5615, 0.7656], ["O", 0.4661, 0.181, 0.7727], ["O", 0.1672, 0.1321, 0.7747], ["O", 0.0321, 0.4993, 0.6638], ["O", 0.3045, 0.3334, 0.7215], ["O", 0.1411, 0.9833, 0.9051], ["O", 0.19, 0.8319, 0.666], ["Hf", 0.8156, 0.4898, 0.9306], ["O", 0.9974, 0.2526, 0.78], ["Sc", 0.6513, 0.6635, 0.9409], ["Sc", 0.9845, 0.3178, 0.9331], ["Sc", 0.8434, 0.2408, 0.8085], ["O", 0.7308, 0.9252, 0.7167], ["O", 0.3049, 0.6498, 0.9611], ["O", 0.7693, 0.4343, 0.8486], ["Sc", 0.9951, 0.8314, 0.9313], ["Hf", 0.2446, 0.1918, 0.819], ["O", 0.3545, 0.6818, 0.668], ["Hf", 0.5441, 0.8621, 0.694], ["O", 0.8576, 0.8503, 0.7732], ["O", 0.6365, 0.3634, 0.7193], ["O", 0.9971, 0.942, 0.7207]]}, "definitions": "The barrier for holes is the channel's valence edge less the insulator's, and that for electrons is the insulator's conduction edge less the channel's. By our own rule, the glass's valence edge passes over one filled level for every 20 anions, which in oxides usually puts it 0.2 to 0.7 eV under the highest, and with nitrogen can put it further. Its conduction edge passes over up to as many empty levels that are spread over fewer than ten atoms.", "run_times": ["r²SCAN and HSE06 on the channel's crystal (4 atoms): 11 s on 16 vCPUs (Intel Xeon).", "melt, quench and vibrations of the glass with PET-MAD, 6 runs (103 atoms): 2,882 to 3,126 s each on 4 vCPUs (AMD EPYC).", "r²SCAN relaxation of the glass in the DFT code, 6 runs (103 atoms): 151 to 494 s each on 16 vCPUs (AMD EPYC, Intel Xeon).", "levels of the glass in the DFT code, once with HSE06 and twice with dielectric-dependent PBE0, 6 runs (103 atoms): 310 to 1,137 s each on 16 vCPUs (AMD EPYC, Intel Xeon).", "melt and quench of the insulator on the channel with PET-MAD, 10 runs (287 atoms): 1,203 to 3,699 s each on 16 vCPUs (AMD EPYC).", "r²SCAN relaxation of the stack in the DFT code, 10 runs (377 atoms): 446 to 960 s each on 16 vCPUs (AMD EPYC, Intel Xeon)."]}